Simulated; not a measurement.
{"formula": "Ca4IrO6", "space_group": "R-3c", "property": "plasma frequency and Fermi velocity", "method": {"name": "r²SCAN", "program": "The DFT code and BoltzTraP2 26.3.1", "known_error": "In our tests on 28 metals, its plasma frequencies missed the measured ones by 13% in the median and were mostly too high, most of all in the magnets Fe and FeSn, at 1.7 and 2.6 times the measured."}, "notes": ["BoltzTraP2 interpolated the bands from 533 irreducible k-points. The sums over the Fermi surface are at 300 K, without spin–orbit coupling, averaged over magnetic domains. The plasma frequency is Drude's, unscreened. All electrons are taken to have one mean free path λ, which isn't calculated. Correlations that make electrons heavier are left out.", "These are the figures of the magnetic order that is given, and can change much with that order.", "The remaining notes are on the crystal's structure and ground state.", "The ground state's two gaps alone don't show whether spin–orbit coupling has inverted the bands.", "Without a U, r²SCAN can turn an insulating oxide or halide with moments into a metal.", "The magnetic orders were compared without spin–orbit coupling, which is strong on Ir, and can change which is lowest.", "r²SCAN can give a metal moments that are too large, or that the real one lacks, and can choose the wrong order."], "caution": "Some of these results are doubtful; see the notes after them.", "values": {"plasma_frequency_eV": 0.22, "rms_fermi_velocity_1e5_m_per_s": 0.79, "resistivity_times_mean_free_path_1e-16_ohm_m2": 846, "lowest_plasma_frequency_eV": 0.15, "highest_plasma_frequency_eV": 0.25, "resistivity_times_mean_free_path_along_best_axis_1e-16_ohm_m2": 663, "resistivity_times_mean_free_path_along_worst_axis_1e-16_ohm_m2": null, "spin_polarisation_of_current_percent": -100}, "structure": {"cell": {"a": 9.328, "c": 11.144}, "sites": [["Ca", "6a", 0, 0, 0.25], ["Ca", "18e", 0.3615, 0, 0.25], ["Ir", "6b", 0, 0, 0], ["O", "36f", 0.0321, 0.1918, 0.3959]], "relaxed_in": "r²SCAN", "starting_structure": "a measured one from the Crystallography Open Database"}, "ground_state": {"method": "r²SCAN", "program": "dft", "energy_above_hull_meV_per_atom": 30, "magnetic_order": "ferromagnetic", "kind_of_order_is_decided_in_this_method": false}, "notes_on_the_results": {"notes": ["The plasma frequency is 0.25 eV in the ab plane and 0.15 along c, with a root mean square of 0.22.", "The resistivity times λ is 663 × 10⁻¹⁶ Ω m² in the ab plane and 1900 along c, with a harmonic mean of 846. A product of over 999 isn't given as a value, since it is only rough, and the k-mesh's noise can make it far too low.", "The mean plasma frequency is 0.00 eV for the majority spin and 0.22 eV for the minority spin, which add in squares. In these sums the two spins have 0.00 and 0.04 states per eV and atom. With one relaxation time, the current's spin polarisation is 100%, in favour of the minority spin.", "A plasma frequency under 0.2 eV may be mostly the k-mesh's noise.", "In this method it has few carriers, whose number rests on a slight overlap of the bands, so these figures are only rough.", "The remaining notes are on the crystal's structure and ground state.", "The magnetic order is undecided, since the lowest states are too close to rank with confidence.", "A distortion to a lower symmetry strains the crystal by up to 1.0% and shifts atoms by up to 0.03 Å, which is averaged out in the structure that is given."]}, "run_times": {"this_property": ["r²SCAN single point with band energies, 5 runs (22 atoms, 320 k-points, spin-polarised): from 90 s (bands at 533 k-points) to 3.1 min (bands at 320 k-points) on 16 vCPUs, summing to 10 min.", "BoltzTraP2, band interpolation and Boltzmann transport, 3 runs (22 atoms): from 4 s (7 bands, 78 irreducible k-points) to 6 s (8 bands, 533 irreducible k-points) on 4 vCPUs (AMD EPYC), summing to 14 s.", "Together these used 2.7 vCPU-hours."]}}